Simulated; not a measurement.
{"formula": "BaPtAsO6", "space_group": "P312", "property": "a calculation that gave no result", "of": {"calculation": "the phonons' Boltzmann equation", "settings": {"functional": "r2SCAN", "temperature": 300, "grain": 100}}, "method": {"name": "the phonons' Boltzmann equation, for the crystal as relaxed in r²SCAN", "program": "dft"}, "notes": ["The remaining notes are on the crystal's structure and ground state.", "Without a U, r²SCAN can turn an insulating oxide or halide with moments into a metal.", "r²SCAN can give a metal moments that are too large, or that the real one lacks, and can choose the wrong order."], "caution": "The crystal's structure or ground state is in some doubt; see the notes after the results.", "structure": {"cell": {"a": 5.089, "c": 5.825}, "sites": [["Ba", "1a", 0, 0, 0], ["Pt", "1d", "1/3", "2/3", 0.5], ["As", "1f", "2/3", "1/3", 0.5], ["O", "6l", 0.3887, 0.0195, 0.6814]], "relaxed_in": "r²SCAN", "starting_structure": "a calculated one from the Alexandria database"}, "ground_state": {"method": "r²SCAN", "program": "dft", "energy_above_hull_meV_per_atom": 75, "magnetic_order": "ferromagnetic", "kind_of_order_is_decided_in_this_method": false}, "notes_on_the_results": {"notes": ["The conductivity isn't settled, since in 1 of the first 2 pairs of displaced supercells the electrons settled with other magnetic moments than the crystal's at rest. The supercells have other k-points and another smearing than the ground state, which can change a metal's moments too.", "The remaining notes are on the crystal's structure and ground state.", "The magnetic order is undecided, since the lowest states are too close to rank with confidence.", "A distortion to a lower symmetry strains the crystal by up to 1.5% and shifts atoms by up to 0.04 Å, which is averaged out in the structure that is given."]}, "run_times": {"this_calculation": ["Drawing of randomly displaced supercells: 2 s on 4 vCPUs (AMD EPYC).", "r²SCAN single point, 4 runs (50 k-points, spin-polarised): from 21 s (27 atoms) to 53 s (45 atoms) on 16 vCPUs, summing to 2.5 min.", "Together these used 41 vCPU-minutes."]}}